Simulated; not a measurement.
{"formula": "V2N", "space_group": "P-31m", "property": "surface energy and work function", "of": {"face": "(0 0 0 1)", "terminations": ["N, with 3 V at 1.11 Å beneath it as cut", "3 V, with 2 N at 1.15 Å beneath it as cut"]}, "method": {"name": "r²SCAN on a slab", "program": "dft", "known_error": "In our r²SCAN tests, work functions were 0.2 eV too low on average and up to 0.7 (37 faces of 16 crystals), and five elements' mean surface energies within 21% of measurement; compounds' are untested."}, "notes": ["The surface stress is rough: in our test on one face of a metal, it went from 0.8 to 1.9 N/m with the mesh and the thickness.", "The cut breaks 43.7 V–V (2.73 to 2.76 Å) and 14.6 V–N (1.98 Å) bonds per nm², for the two new faces together.", "The slab's two sides differ, so its energy and stress are their means, and any pair of numbers is in the order of the terminations.", "The slab is bare and stoichiometric. A learned potential (PET-OMat) chose its cut and starting positions, from which r²SCAN relaxed it, with its middle held. A reconstruction may have been missed, and no other thickness was tried."], "values": {"mean_surface_energy_J_per_m2": 3.46, "work_function_eV": [5.18, 4.85], "mean_tensile_surface_stress_averaged_over_directions_N_per_m": 0.5, "outer_atoms_move_out_from_slab_middle_A": [{"N": -0.2}, {"V": -0.07}]}, "structure": {"cell": {"a": 4.874, "c": 4.519}, "sites": [["V", "6k", 0.3371, 0, 0.2455], ["N", "1a", 0, 0, 0], ["N", "2d", "1/3", "2/3", 0.5]], "relaxed_in": "r²SCAN", "starting_structure": "a calculated one from the Materials Project", "slab": {"atoms": 27, "thickness_A": 13.6, "surface_cell": {"a": 4.87, "b": 4.87, "gamma": 120.0}}}, "ground_state": {"method": "r²SCAN", "program": "dft", "energy_above_hull_meV_per_atom": 0, "magnetic_order": "none"}, "notes_on_the_results": {"notes": ["Another cut of this face gives 3.28 J/m²."]}, "run_times": {"this_property": ["The learned potential PET-OMat, first guess at the structure, which DFT may not use (9 atoms): 8 s on 4 vCPUs (Intel Xeon).", "The learned potential PET-OMat, screening and relaxations of candidate slabs, 3 runs (at most 112 atoms): from 68 s (1 face) to 4.1 min (12 faces) on 16 vCPUs (AMD EPYC), summing to 6.5 min.", "r²SCAN relaxation in a fixed cell, 4 runs (cell with vacuum): from 20 s to 85 s (both of those: 27 atoms, 64 k-points, 5 steps) on 16 vCPUs, summing to 3.1 min.", "r²SCAN relaxation in a fixed cell, 2 runs (cell with vacuum): 6 s (54 atoms, 32 k-points, 7 steps) and 7 s (90 atoms, 18 k-points, 6 steps) on one H100 GPU.", "r²SCAN single point, 3 runs: from 25 s (9 atoms, 2,160 k-points) to 3.2 min (45 atoms, 81 k-points, cell with vacuum) on 4 vCPUs, summing to 5.3 min.", "r²SCAN single point, 6 runs: from 29 s (27 atoms, 144 k-points, cell with vacuum) to 5.0 min (90 atoms, 45 k-points, cell with vacuum) on 16 vCPUs, summing to 9.6 min.", "r²SCAN single point (9 atoms, 2,511 k-points): 60 s on 4 vCPUs (Intel Xeon Platinum 8488C).", "r²SCAN single point (18 atoms, 1,395 k-points): 98 s on 16 vCPUs (AMD EPYC).", "Together these used 6.0 vCPU-hours and 13 s of an H100.", "These runs were for 6 cuts of its faces together."]}}